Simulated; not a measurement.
{"formula": "Na2MgPaSe4", "space_group": "P2/m", "property": "magnetic ground state among collinear orders", "method": {"name": "r²SCAN+rVV10", "program": "dft", "known_error": "On compounds of Ce, Yb and the actinides in our tests, it told rightly whether a magnet has a net moment or is an antiferromagnet in 29 of 41, and gave moments to 30 of 43 that have no magnetic order. Its competing phases and elements may have used any of our builds. Put on one zero, their energies agreed within 0.13 meV per atom in nine of ten, but about one magnetic run in fifty ended in another state."}, "notes": ["The moments are spins alone, and a site's is that within a sphere whose radius is about 0.4 of its atom's shortest bond.", "A partly filled 5f shell has several states in r²SCAN, and a calculation can end in one that is up to 0.1 eV per atom above the lowest, with another gap and another ranking of the magnetic orders.", "The moments on protactinium are the spins alone, without the orbital moment, which opposes the spin and is usually as large or larger. The real moments on protactinium, and their order, may be quite different, or they may vanish.", "r²SCAN puts the filled 5f levels of protactinium too high and the empty ones too low, so the real gap may be much wider than r²SCAN's."], "caution": "Some of these results are doubtful; see the notes after them.", "values": {"magnetic_order": "antiferromagnetic", "kind_of_order_is_decided_in_this_method": true, "net_moment_μB_per_formula_unit": 0.0, "site_moments_μB": {"Pa": [0.97, -0.97]}, "list_of_orders": [{"order": "the ground state's order (spins opposed in all of the Pa–Pa pairs at 4.12 Å, none at 6.96 Å and none at 7.26 Å)", "energy_meV_per_magnetic_atom": -1.3}, {"order": "spins opposed in all of the Pa–Pa pairs at 4.12 Å, none at 6.96 Å and all at 7.26 Å", "energy_meV_per_magnetic_atom": -0.9}, {"order": "spins opposed in all of the Pa–Pa pairs at 4.12 Å, all at 6.96 Å and none at 7.26 Å", "energy_meV_per_magnetic_atom": -0.1}, {"order": "parallel spins", "energy_meV_per_magnetic_atom": 0}]}, "structure": {"cell": {"a": 6.959, "b": 4.122, "c": 7.263, "beta": 108.94}, "sites": [["Na", "1a", 0, 0, 0], ["Na", "1e", 0.5, 0.5, 0], ["Mg", "1f", 0, 0.5, 0.5], ["Pa", "1g", 0.5, 0, 0.5], ["Se", "2m", 0.2347, 0, 0.7234], ["Se", "2n", 0.2502, 0.5, 0.2644]], "relaxed_in": "r²SCAN+rVV10", "starting_structure": "a calculated one from the Alexandria database"}, "ground_state": {"method": "r²SCAN+rVV10", "program": "dft", "energy_above_hull_meV_per_atom": null}, "notes_on_the_results": {"notes": ["By their coarse meshes of k-points, the list's energies can be several meV off.", "Spins are opposed in all of the Pa–Pa pairs at 4.12 Å. The spins form alternating (010) layers, 4.1 Å apart.", "This is the lowest state found from nine collinear starts. The list's distances and energies, per Pa, are from rougher runs with fewer k-points, on the structure relaxed from parallel spins. With the full k-points, and relaxed only where that promised a gain, this state lies 1.2 meV per Pa below parallel spins. Relaxing this order promised next to no gain, so its structure is the one to which the parallel start relaxed. The list leaves out further states, from +0.1 up.", "The f electrons can settle in several states here, and a plain start needn't reach the lowest. So after a first relaxation and search of the magnetic orders, the DFT code searched for it, on coarse settings and with no symmetry imposed. The r²SCAN+rVV10 structure and order were then found again, starting from that search's orbitals. A lower state may still exist, as in a larger cell. The starts and orders that this record tells of are the second search's. Each search of the orbitals was also tried with a negligible U, of 10⁻⁶ eV, which can change where it ends. The crystal isn't compared with competing phases, since their orbitals weren't searched in that way. The ground state wasn't run with spin–orbit coupling, since such a run can't be started from chosen orbitals here."]}}